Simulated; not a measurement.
{"material": "amorphous Ga₀.₆Ba₀.₄O₁.₃ on 4H-SiC", "family": "amorphous insulators on GaN and silicon carbide", "design": {"channel": "4H-SiC", "host": "Ga", "guest": "Ba", "share": 0.4, "nitrogen": 0}, "what": "one periodic stack of amorphous Ga₀.₆Ba₀.₄O₁.₃ and 4H-SiC(0001), with two interfaces", "formula": "Ba17Ga26C120H24O68Si120", "method": "Quenched from the melt with the learned potential PET-MAD, and partly relaxed in r²SCAN with the channel's inner planes held. The barriers use this stack's line-up, HSE06 edges for the channel, and dielectric-dependent PBE0 edges for the vibrating glass. The channel is two mirrored halves, whose backs are capped with hydrogen and face each other across a gap.", "check_against_measurements": {"summary": "Barriers for holes were compared with 18 photoemission values from three groups, mostly of simple oxides on GaN. A change of insulator within one group's values was 0.63 eV off, against 1.03 eV for predicting no change, but among the metal oxides alone it was hardly better than predicting no change. Barriers for electrons failed the same check (1.6 eV off, no better than no change), and oxynitrides, the interface's own dipole and the other properties are unchecked.", "properties": {"barrier for holes": {"bar": "missed, with an error in a change of 0.63 eV, where 0.5 was allowed and predicting no change gives 1.03", "least_change_taken_as_resolved": "0.65 eV"}}, "failed": {"barrier for electrons": "an error in a change of 1.63 eV, against a bar of 0.50 and 1.60 for predicting no change"}}, "known_limit": "Against 12 measured cases on GaN and SiC, ten of this method's conduction edges were within about 0.8 eV, as often high as low. MgO's was about 3 eV too low, and that of an oxide of Al and Ti 1.5 eV too high. So a change in the barrier for electrons between insulators was no better than predicting none.", "caveats": ["By our own rule, a cell is partly crystallised if its cations' strongest Bragg peak is over half a perfect crystal's. Glassy ones have 0.15 to 0.4 of it, and some lie between.", "The hybrid's gaps of these glasses can miss those of real films by about 2 eV either way. Silica's is 9.9 eV against a measured 8.9 (Afanas'ev and Stesmans, 2000), and MgO's barriers on GaN are 2.3 eV for holes and 0.1 for electrons, against a measured 1.2 and 2.8 (Supardan and colleagues, 2019)."], "quench_ps": 13.8, "partly_crystallised": false, "strongest_bragg_peak_of_the_cations": 0.279, "barriers_ev": {"electrons": 0.131, "holes": 1.912}, "r2scan_gap_at_one_k_point_ev": 2.535, "largest_force_left_ev_angstrom": 0.305, "structure_from_learned_potential": {"lattice_angstrom": [[9.228, 5.328, 0.0], [-9.228, 5.328, 0.0], [0.0, 0.0, 47.588]], "sites_fractional": [["Si", 0.9986, 0.4986, 0.5757], ["Si", 0.1603, 0.8287, 0.5749], ["Si", 0.9975, 0.0001, 0.5763], ["Si", 0.1646, 0.3331, 0.5757], ["Si", 0.3334, 0.6697, 0.5755], ["Si", 0.3309, 0.1667, 0.5758], ["Si", 0.4984, 0.5003, 0.5745], ["Si", 0.6632, 0.8347, 0.5751], ["Si", 0.4947, 0.0016, 0.5752], ["Si", 0.6634, 0.3366, 0.5772], ["Si", 0.8305, 0.6688, 0.575], ["Si", 0.8303, 0.1672, 0.5768], ["C", 0.1647, 0.6659, 0.5625], ["C", 0.3275, 0.9981, 0.5627], ["C", 0.1642, 0.1661, 0.5629], ["C", 0.3317, 0.5009, 0.5623], ["C", 0.498, 0.8362, 0.5621], ["C", 0.4973, 0.3326, 0.5626], ["C", 0.6643, 0.668, 0.5623], ["C", 0.8323, 0.0014, 0.5631], ["C", 0.6646, 0.1696, 0.5635], ["C", 0.8314, 0.5007, 0.5631], ["C", 0.9972, 0.834, 0.5623], ["C", 0.997, 0.3316, 0.5631], ["Si", 0.1664, 0.6666, 0.5228], ["Si", 0.3322, 0.9995, 0.5229], ["Si", 0.1662, 0.1665, 0.5231], ["Si", 0.333, 0.5001, 0.5228], ["Si", 0.4997, 0.8338, 0.5227], ["Si", 0.4995, 0.3329, 0.5229], ["Si", 0.6663, 0.667, 0.5227], ["Si", 0.8334, 0.0006, 0.5232], ["Si", 0.6667, 0.1676, 0.5234], ["Si", 0.8328, 0.4997, 0.5232], ["Si", 0.9995, 0.8335, 0.5227], ["Si", 0.9991, 0.3327, 0.5232], ["C", 0.1667, 0.5, 0.5098], ["C", 0.3333, 0.8333, 0.5098], ["C", 0.1667, 1.0, 0.5098], ["C", 0.3333, 0.3333, 0.5098], ["C", 0.5, 0.6667, 0.5098], ["C", 0.5, 0.1667, 0.5098], ["C", 0.6667, 0.5, 0.5098], ["C", 0.8333, 0.8333, 0.5098], ["C", 0.6667, 1.0, 0.5098], ["C", 0.8333, 0.3333, 0.5098], ["C", 0.0, 0.6667, 0.5098], ["C", 0.0, 0.1667, 0.5098], ["Si", 0.1667, 0.5, 0.47], ["Si", 0.3333, 0.8333, 0.47], ["Si", 0.1667, 1.0, 0.47], ["Si", 0.3333, 0.3333, 0.47], ["Si", 0.5, 0.6667, 0.47], ["Si", 0.5, 0.1667, 0.47], ["Si", 0.6667, 0.5, 0.47], ["Si", 0.8333, 0.8333, 0.47], ["Si", 0.6667, 1.0, 0.47], ["Si", 0.8333, 0.3333, 0.47], ["Si", 0.0, 0.6667, 0.47], ["Si", 0.0, 0.1667, 0.47], ["C", 0.1667, 0.6667, 0.4568], ["C", 0.3333, 0.0, 0.4568], ["C", 0.1667, 0.1667, 0.4568], ["C", 0.3333, 0.5, 0.4568], ["C", 0.5, 0.8333, 0.4568], ["C", 0.5, 0.3333, 0.4568], ["C", 0.6667, 0.6667, 0.4568], ["C", 0.8333, 0.0, 0.4568], ["C", 0.6667, 0.1667, 0.4568], ["C", 0.8333, 0.5, 0.4568], ["C", 0.0, 0.8333, 0.4568], ["C", 0.0, 0.3333, 0.4568], ["Si", 0.1667, 0.6667, 0.4171], ["Si", 0.3333, 0.0, 0.4171], ["Si", 0.1667, 0.1667, 0.4171], ["Si", 0.3333, 0.5, 0.4171], ["Si", 0.5, 0.8333, 0.4171], ["Si", 0.5, 0.3333, 0.4171], ["Si", 0.6667, 0.6667, 0.4171], ["Si", 0.8333, 0.0, 0.4171], ["Si", 0.6667, 0.1667, 0.4171], ["Si", 0.8333, 0.5, 0.4171], ["Si", 0.0, 0.8333, 0.4171], ["Si", 0.0, 0.3333, 0.4171], ["C", 1.0, 0.5, 0.404], ["C", 0.1667, 0.8333, 0.404], ["C", 0.0, 0.0, 0.404], ["C", 0.1667, 0.3333, 0.404], ["C", 0.3333, 0.6667, 0.404], ["C", 0.3333, 0.1667, 0.404], ["C", 0.5, 0.5, 0.404], ["C", 0.6667, 0.8333, 0.404], ["C", 0.5, 1.0, 0.404], ["C", 0.6667, 0.3333, 0.404], ["C", 0.8333, 0.6667, 0.404], ["C", 0.8333, 0.1667, 0.404], ["Si", 1.0, 0.5, 0.3642], ["Si", 0.1667, 0.8333, 0.3642], ["Si", 0.0, 0.0, 0.3642], ["Si", 0.1667, 0.3333, 0.3642], ["Si", 0.3333, 0.6667, 0.3642], ["Si", 0.3333, 0.1667, 0.3642], ["Si", 0.5, 0.5, 0.3642], ["Si", 0.6667, 0.8333, 0.3642], ["Si", 0.5, 1.0, 0.3642], ["Si", 0.6667, 0.3333, 0.3642], ["Si", 0.8333, 0.6667, 0.3642], ["Si", 0.8333, 0.1667, 0.3642], ["C", 0.1667, 0.6667, 0.351], ["C", 0.3333, 0.0, 0.351], ["C", 0.1667, 0.1667, 0.351], ["C", 0.3333, 0.5, 0.351], ["C", 0.5, 0.8333, 0.351], ["C", 0.5, 0.3333, 0.351], ["C", 0.6667, 0.6667, 0.351], ["C", 0.8333, 0.0, 0.351], ["C", 0.6667, 0.1667, 0.351], ["C", 0.8333, 0.5, 0.351], ["C", 0.0, 0.8333, 0.351], ["C", 0.0, 0.3333, 0.351], ["H", 0.1667, 0.6667, 0.3285], ["H", 0.3333, 0.0, 0.3285], ["H", 0.1667, 0.1667, 0.3285], ["H", 0.3333, 0.5, 0.3285], ["H", 0.5, 0.8333, 0.3285], ["H", 0.5, 0.3333, 0.3285], ["H", 0.6667, 0.6667, 0.3285], ["H", 0.8333, 0.0, 0.3285], ["H", 0.6667, 0.1667, 0.3285], ["H", 0.8333, 0.5, 0.3285], ["H", 0.0, 0.8333, 0.3285], ["H", 0.0, 0.3333, 0.3285], ["Si", 0.0001, 0.5016, 0.0003], ["Si", 0.1724, 0.8362, 0.9999], ["Si", 0.0016, 0.0022, 0.0002], ["Si", 0.1651, 0.3347, 0.9991], ["Si", 0.3344, 0.6697, 0.9989], ["Si", 0.3308, 0.1678, 0.0003], ["Si", 0.4989, 0.5005, 0.9995], ["Si", 0.6675, 0.8352, 0.0001], ["Si", 0.5005, 0.0058, 0.0007], ["Si", 0.6643, 0.3357, 0.0009], ["Si", 0.837, 0.6693, 0.0016], ["Si", 0.8299, 0.1669, 0.9993], ["C", 0.1674, 0.6669, 0.0131], ["C", 0.3341, 0.0033, 0.0139], ["C", 0.1655, 0.1695, 0.0136], ["C", 0.3325, 0.5016, 0.0121], ["C", 0.5011, 0.836, 0.0127], ["C", 0.4982, 0.3348, 0.0132], ["C", 0.6665, 0.6682, 0.0132], ["C", 0.8329, 0.002, 0.0124], ["C", 0.6677, 0.1699, 0.0135], ["C", 0.8337, 0.5009, 0.0138], ["C", 0.0041, 0.8366, 0.0132], ["C", 0.9978, 0.3327, 0.0125], ["Si", 0.1668, 0.6666, 0.0528], ["Si", 0.3333, 0.0006, 0.0531], ["Si", 0.1665, 0.1673, 0.053], ["Si", 0.333, 0.5002, 0.0524], ["Si", 0.5, 0.8335, 0.0527], ["Si", 0.4995, 0.3336, 0.0529], ["Si", 0.6662, 0.6669, 0.053], ["Si", 0.8332, 0.0006, 0.0528], ["Si", 0.667, 0.1672, 0.0531], ["Si", 0.8335, 0.5, 0.0532], ["Si", 0.0013, 0.8342, 0.053], ["Si", 0.9994, 0.3328, 0.0526], ["C", 0.1667, 0.5, 0.066], ["C", 0.3333, 0.8333, 0.066], ["C", 0.1667, 1.0, 0.066], ["C", 0.3333, 0.3333, 0.066], ["C", 0.5, 0.6667, 0.066], ["C", 0.5, 0.1667, 0.066], ["C", 0.6667, 0.5, 0.066], ["C", 0.8333, 0.8333, 0.066], ["C", 0.6667, 1.0, 0.066], ["C", 0.8333, 0.3333, 0.066], ["C", 0.0, 0.6667, 0.066], ["C", 0.0, 0.1667, 0.066], ["Si", 0.1667, 0.5, 0.1058], ["Si", 0.3333, 0.8333, 0.1058], ["Si", 0.1667, 1.0, 0.1058], ["Si", 0.3333, 0.3333, 0.1058], ["Si", 0.5, 0.6667, 0.1058], ["Si", 0.5, 0.1667, 0.1058], ["Si", 0.6667, 0.5, 0.1058], ["Si", 0.8333, 0.8333, 0.1058], ["Si", 0.6667, 1.0, 0.1058], ["Si", 0.8333, 0.3333, 0.1058], ["Si", 0.0, 0.6667, 0.1058], ["Si", 0.0, 0.1667, 0.1058], ["C", 0.1667, 0.6667, 0.1191], ["C", 0.3333, 0.0, 0.1191], ["C", 0.1667, 0.1667, 0.1191], ["C", 0.3333, 0.5, 0.1191], ["C", 0.5, 0.8333, 0.1191], ["C", 0.5, 0.3333, 0.1191], ["C", 0.6667, 0.6667, 0.1191], ["C", 0.8333, 0.0, 0.1191], ["C", 0.6667, 0.1667, 0.1191], ["C", 0.8333, 0.5, 0.1191], ["C", 0.0, 0.8333, 0.1191], ["C", 0.0, 0.3333, 0.1191], ["Si", 0.1667, 0.6667, 0.1587], ["Si", 0.3333, 0.0, 0.1587], ["Si", 0.1667, 0.1667, 0.1587], ["Si", 0.3333, 0.5, 0.1587], ["Si", 0.5, 0.8333, 0.1587], ["Si", 0.5, 0.3333, 0.1587], ["Si", 0.6667, 0.6667, 0.1587], ["Si", 0.8333, 0.0, 0.1587], ["Si", 0.6667, 0.1667, 0.1587], ["Si", 0.8333, 0.5, 0.1587], ["Si", 0.0, 0.8333, 0.1587], ["Si", 0.0, 0.3333, 0.1587], ["C", 1.0, 0.5, 0.1718], ["C", 0.1667, 0.8333, 0.1718], ["C", 0.0, 0.0, 0.1718], ["C", 0.1667, 0.3333, 0.1718], ["C", 0.3333, 0.6667, 0.1718], ["C", 0.3333, 0.1667, 0.1718], ["C", 0.5, 0.5, 0.1718], ["C", 0.6667, 0.8333, 0.1718], ["C", 0.5, 1.0, 0.1718], ["C", 0.6667, 0.3333, 0.1718], ["C", 0.8333, 0.6667, 0.1718], ["C", 0.8333, 0.1667, 0.1718], ["Si", 1.0, 0.5, 0.2116], ["Si", 0.1667, 0.8333, 0.2116], ["Si", 0.0, 0.0, 0.2116], ["Si", 0.1667, 0.3333, 0.2116], ["Si", 0.3333, 0.6667, 0.2116], ["Si", 0.3333, 0.1667, 0.2116], ["Si", 0.5, 0.5, 0.2116], ["Si", 0.6667, 0.8333, 0.2116], ["Si", 0.5, 1.0, 0.2116], ["Si", 0.6667, 0.3333, 0.2116], ["Si", 0.8333, 0.6667, 0.2116], ["Si", 0.8333, 0.1667, 0.2116], ["C", 0.1667, 0.6667, 0.2249], ["C", 0.3333, 0.0, 0.2249], ["C", 0.1667, 0.1667, 0.2249], ["C", 0.3333, 0.5, 0.2249], ["C", 0.5, 0.8333, 0.2249], ["C", 0.5, 0.3333, 0.2249], ["C", 0.6667, 0.6667, 0.2249], ["C", 0.8333, 0.0, 0.2249], ["C", 0.6667, 0.1667, 0.2249], ["C", 0.8333, 0.5, 0.2249], ["C", 0.0, 0.8333, 0.2249], ["C", 0.0, 0.3333, 0.2249], ["H", 0.1667, 0.6667, 0.2474], ["H", 0.3333, 0.0, 0.2474], ["H", 0.1667, 0.1667, 0.2474], ["H", 0.3333, 0.5, 0.2474], ["H", 0.5, 0.8333, 0.2474], ["H", 0.5, 0.3333, 0.2474], ["H", 0.6667, 0.6667, 0.2474], ["H", 0.8333, 0.0, 0.2474], ["H", 0.6667, 0.1667, 0.2474], ["H", 0.8333, 0.5, 0.2474], ["H", 0.0, 0.8333, 0.2474], ["H", 0.0, 0.3333, 0.2474], ["Ga", 0.1598, 0.171, 0.9487], ["Ga", 0.4345, 0.9091, 0.8888], ["O", 0.6531, 0.3486, 0.6117], ["O", 0.4386, 0.5716, 0.7113], ["Ga", 0.8694, 0.058, 0.8113], ["O", 0.4999, 0.5023, 0.6094], ["O", 0.8851, 0.4156, 0.7014], ["O", 0.0015, 0.2597, 0.8121], ["Ga", 0.7247, 0.9918, 0.9376], ["Ga", 0.0171, 0.6456, 0.632], ["Ga", 0.5262, 0.3697, 0.7646], ["O", 0.35, 0.8393, 0.7359], ["Ga", 0.5484, 0.8648, 0.8239], ["Ba", 0.6991, 0.7979, 0.8756], ["Ba", 0.9973, 0.3321, 0.6571], ["O", 0.1604, 0.3297, 0.9643], ["O", 0.6009, 0.5547, 0.6623], ["O", 0.9179, 0.9758, 0.8411], ["Ga", 0.6468, 0.9977, 0.6251], ["O", 0.246, 0.2395, 0.8429], ["O", 0.3212, 0.3126, 0.75], ["O", 0.6788, 0.8329, 0.9644], ["O", 0.6932, 0.054, 0.8175], ["O", 0.7328, 0.6538, 0.916], ["Ba", 0.7998, 0.8472, 0.6536], ["O", 0.4476, 0.0791, 0.8796], ["O", 0.4121, 0.8473, 0.7961], ["O", 0.8747, 0.3493, 0.7655], ["Ga", 0.674, 0.658, 0.951], ["O", 0.5025, 0.0132, 0.9666], ["Ga", 0.8225, 0.3452, 0.9497], ["O", 0.1461, 0.8581, 0.7792], ["Ba", 0.0239, 0.8342, 0.9281], ["O", 0.8191, 0.1578, 0.6116], ["O", 0.5086, 0.5082, 0.9649], ["O", 0.9282, 0.7719, 0.6927], ["O", 0.4936, 0.0062, 0.6096], ["O", 0.979, 0.0581, 0.6881], ["O", 0.8269, 0.3914, 0.9134], ["Ba", 0.184, 0.0076, 0.865], ["O", 0.0385, 0.6584, 0.7288], ["Ga", 0.3459, 0.2022, 0.7214], ["Ba", 0.7053, 0.7143, 0.7303], ["Ba", 0.6069, 0.2624, 0.8403], ["O", 0.3571, 0.2691, 0.6859], ["O", 0.8148, 0.1666, 0.9631], ["O", 0.8845, 0.4698, 0.828], ["Ga", 0.2072, 0.758, 0.802], ["O", 0.949, 0.6625, 0.8802], ["O", 0.6052, 0.73, 0.8225], ["Ga", 0.081, 0.9635, 0.6907], ["Ga", 0.336, 0.5055, 0.6235], ["O", 0.192, 0.8379, 0.9661], ["O", 0.1116, 0.6547, 0.6651], ["Ba", 0.0184, 0.2168, 0.8709], ["O", 0.1431, 0.8209, 0.6103], ["O", 0.9113, 0.9852, 0.7796], ["O", 0.146, 0.5681, 0.7949], ["Ba", 0.3244, 0.5061, 0.8264], ["Ga", 0.9672, 0.4065, 0.8006], ["Ba", 0.4804, 0.2563, 0.9204], ["Ga", 0.6834, 0.5166, 0.6314], ["O", 0.5417, 0.904, 0.9207], ["O", 0.3388, 0.6673, 0.6097], ["O", 0.2692, 0.81, 0.9126], ["O", 0.1969, 0.0053, 0.7234], ["O", 0.3387, 0.6813, 0.9645], ["Ga", 0.4513, 0.7836, 0.7603], ["Ga", 0.3688, 0.8535, 0.9469], ["O", 0.3991, 0.5981, 0.7685], ["O", 0.8477, 0.0178, 0.91], ["O", 0.3262, 0.1543, 0.6104], ["O", 0.66, 0.844, 0.6094], ["O", 0.6141, 0.4282, 0.8772], ["Ga", 0.179, 0.8352, 0.7424], ["O", 0.0047, 0.4995, 0.6099], ["O", 0.1181, 0.4053, 0.729], ["O", 0.838, 0.6733, 0.9675], ["Ba", 0.9129, 0.1215, 0.7357], ["O", 0.9912, 0.4905, 0.9657], ["Ga", 0.4247, 0.4619, 0.6803], ["O", 0.6644, 0.3357, 0.9665], ["Ba", 0.5035, 0.1755, 0.6551], ["O", 0.6722, 0.5494, 0.7677], ["O", 0.1868, 0.1509, 0.9122], ["O", 0.623, 0.9838, 0.6623], ["Ba", 0.6008, 0.1172, 0.7663], ["O", 0.0046, 0.9957, 0.6111], ["Ba", 0.1935, 0.13, 0.7947], ["Ga", 0.7799, 0.5243, 0.8959], ["O", 0.0066, 0.01, 0.9659], ["O", 0.6329, 0.9024, 0.7463], ["Ba", 0.3684, 0.7617, 0.6826], ["O", 0.3189, 0.1705, 0.9662], ["O", 0.1734, 0.3418, 0.6099], ["O", 0.8445, 0.5429, 0.653], ["O", 0.5268, 0.2563, 0.7336], ["Ba", 0.8369, 0.7236, 0.8061], ["Ga", 0.3033, 0.4748, 0.7401], ["Ga", 0.0324, 0.594, 0.8537], ["O", 0.4677, 0.818, 0.8598], ["Ba", 0.1637, 0.5277, 0.9216], ["O", 0.1262, 0.5027, 0.8674], ["Ga", 0.9495, 0.6069, 0.6892], ["Ga", 0.9827, 0.4641, 0.7355], ["O", 0.295, 0.4937, 0.6603], ["Ga", 0.1661, 0.9987, 0.6259], ["O", 0.1397, 0.7752, 0.836], ["O", 0.4784, 0.2452, 0.7937], ["O", 0.8275, 0.6724, 0.6097], ["O", 0.2052, 0.9831, 0.6618]]}, "structure_after_r2scan": {"lattice_angstrom": [[9.228, 5.328, 0.0], [-9.228, 5.328, 0.0], [0.0, 0.0, 47.588]], "sites_fractional": [["Si", 0.0003, 0.4977, 0.5761], ["Si", 0.1626, 0.828, 0.5745], ["Si", 0.9978, 0.9981, 0.5764], ["Si", 0.1653, 0.3318, 0.5761], ["Si", 0.333, 0.6669, 0.5758], ["Si", 0.3322, 0.1655, 0.576], ["Si", 0.4996, 0.4994, 0.575], ["Si", 0.6643, 0.8313, 0.5755], ["Si", 0.4969, 0.9995, 0.5756], ["Si", 0.6664, 0.3335, 0.5768], ["Si", 0.8292, 0.6662, 0.575], ["Si", 0.8317, 0.165, 0.577], ["C", 0.1657, 0.6647, 0.5625], ["C", 0.3299, 0.9975, 0.5628], ["C", 0.165, 0.165, 0.5632], ["C", 0.3319, 0.4991, 0.5624], ["C", 0.4986, 0.8335, 0.5626], ["C", 0.4993, 0.3315, 0.5631], ["C", 0.6643, 0.6661, 0.5619], ["C", 0.8327, 0.9992, 0.5632], ["C", 0.6658, 0.1669, 0.5633], ["C", 0.833, 0.4994, 0.5632], ["C", 0.9979, 0.8323, 0.5625], ["C", 0.9978, 0.3304, 0.5633], ["Si", 0.1665, 0.6662, 0.5229], ["Si", 0.3328, 0.9995, 0.523], ["Si", 0.1662, 0.1664, 0.5233], ["Si", 0.333, 0.4999, 0.523], ["Si", 0.4997, 0.8332, 0.523], ["Si", 0.4998, 0.3327, 0.5232], ["Si", 0.666, 0.6667, 0.5227], ["Si", 0.8336, 0.0001, 0.5233], ["Si", 0.6668, 0.167, 0.5234], ["Si", 0.8331, 0.4995, 0.5233], ["Si", 0.9994, 0.8332, 0.5229], ["Si", 0.9992, 0.3324, 0.5234], ["C", 0.1667, 0.5, 0.5098], ["C", 0.3333, 0.8333, 0.5098], ["C", 0.1667, 1.0, 0.5098], ["C", 0.3333, 0.3333, 0.5098], ["C", 0.5, 0.6667, 0.5098], ["C", 0.5, 0.1667, 0.5098], ["C", 0.6667, 0.5, 0.5098], ["C", 0.8333, 0.8333, 0.5098], ["C", 0.6667, 1.0, 0.5098], ["C", 0.8333, 0.3333, 0.5098], ["C", 0.0, 0.6667, 0.5098], ["C", 0.0, 0.1667, 0.5098], ["Si", 0.1667, 0.5, 0.47], ["Si", 0.3333, 0.8333, 0.47], ["Si", 0.1667, 1.0, 0.47], ["Si", 0.3333, 0.3333, 0.47], ["Si", 0.5, 0.6667, 0.47], ["Si", 0.5, 0.1667, 0.47], ["Si", 0.6667, 0.5, 0.47], ["Si", 0.8333, 0.8333, 0.47], ["Si", 0.6667, 1.0, 0.47], ["Si", 0.8333, 0.3333, 0.47], ["Si", 0.0, 0.6667, 0.47], ["Si", 0.0, 0.1667, 0.47], ["C", 0.1667, 0.6667, 0.4568], ["C", 0.3333, 0.0, 0.4568], ["C", 0.1667, 0.1667, 0.4568], ["C", 0.3333, 0.5, 0.4568], ["C", 0.5, 0.8333, 0.4568], ["C", 0.5, 0.3333, 0.4568], ["C", 0.6667, 0.6667, 0.4568], ["C", 0.8333, 0.0, 0.4568], ["C", 0.6667, 0.1667, 0.4568], ["C", 0.8333, 0.5, 0.4568], ["C", 0.0, 0.8333, 0.4568], ["C", 0.0, 0.3333, 0.4568], ["Si", 0.1667, 0.6667, 0.4171], ["Si", 0.3333, 0.0, 0.4171], ["Si", 0.1667, 0.1667, 0.4171], ["Si", 0.3333, 0.5, 0.4171], ["Si", 0.5, 0.8333, 0.4171], ["Si", 0.5, 0.3333, 0.4171], ["Si", 0.6667, 0.6667, 0.4171], ["Si", 0.8333, 0.0, 0.4171], ["Si", 0.6667, 0.1667, 0.4171], ["Si", 0.8333, 0.5, 0.4171], ["Si", 0.0, 0.8333, 0.4171], ["Si", 0.0, 0.3333, 0.4171], ["C", 1.0, 0.5, 0.404], ["C", 0.1667, 0.8333, 0.404], ["C", 0.0, 0.0, 0.404], ["C", 0.1667, 0.3333, 0.404], ["C", 0.3333, 0.6667, 0.404], ["C", 0.3333, 0.1667, 0.404], ["C", 0.5, 0.5, 0.404], ["C", 0.6667, 0.8333, 0.404], ["C", 0.5, 1.0, 0.404], ["C", 0.6667, 0.3333, 0.404], ["C", 0.8333, 0.6667, 0.404], ["C", 0.8333, 0.1667, 0.404], ["Si", 1.0, 0.5, 0.3642], ["Si", 0.1667, 0.8333, 0.3642], ["Si", 0.0, 0.0, 0.3642], ["Si", 0.1667, 0.3333, 0.3642], ["Si", 0.3333, 0.6667, 0.3642], ["Si", 0.3333, 0.1667, 0.3642], ["Si", 0.5, 0.5, 0.3642], ["Si", 0.6667, 0.8333, 0.3642], ["Si", 0.5, 1.0, 0.3642], ["Si", 0.6667, 0.3333, 0.3642], ["Si", 0.8333, 0.6667, 0.3642], ["Si", 0.8333, 0.1667, 0.3642], ["C", 0.1667, 0.6667, 0.351], ["C", 0.3333, 0.0, 0.351], ["C", 0.1667, 0.1667, 0.351], ["C", 0.3333, 0.5, 0.351], ["C", 0.5, 0.8333, 0.351], ["C", 0.5, 0.3333, 0.351], ["C", 0.6667, 0.6667, 0.351], ["C", 0.8333, 0.0, 0.351], ["C", 0.6667, 0.1667, 0.351], ["C", 0.8333, 0.5, 0.351], ["C", 0.0, 0.8333, 0.351], ["C", 0.0, 0.3333, 0.351], ["H", 0.1667, 0.6667, 0.3285], ["H", 0.3333, 0.0, 0.3285], ["H", 0.1667, 0.1667, 0.3285], ["H", 0.3333, 0.5, 0.3285], ["H", 0.5, 0.8333, 0.3285], ["H", 0.5, 0.3333, 0.3285], ["H", 0.6667, 0.6667, 0.3285], ["H", 0.8333, 0.0, 0.3285], ["H", 0.6667, 0.1667, 0.3285], ["H", 0.8333, 0.5, 0.3285], ["H", 0.0, 0.8333, 0.3285], ["H", 0.0, 0.3333, 0.3285], ["Si", 0.9993, 0.4992, 0.9996], ["Si", 0.1729, 0.835, 0.9998], ["Si", 0.0031, 0.0015, 0.0004], ["Si", 0.1664, 0.3339, 0.9989], ["Si", 0.3354, 0.669, 0.9988], ["Si", 0.3327, 0.1669, 0.0005], ["Si", 0.4999, 0.499, 0.9996], ["Si", 0.669, 0.8323, 0.0001], ["Si", 0.502, 0.0056, 0.0008], ["Si", 0.6655, 0.3347, 0.0011], ["Si", 0.8386, 0.6684, 0.0017], ["Si", 0.8312, 0.1653, 0.9994], ["C", 0.1672, 0.6651, 0.0126], ["C", 0.3348, 0.002, 0.0139], ["C", 0.167, 0.169, 0.0136], ["C", 0.3336, 0.5011, 0.0119], ["C", 0.5026, 0.8353, 0.0125], ["C", 0.4994, 0.3338, 0.0134], ["C", 0.6677, 0.6662, 0.0133], ["C", 0.8338, 0.0004, 0.0124], ["C", 0.6691, 0.1692, 0.0136], ["C", 0.8347, 0.5002, 0.0137], ["C", 0.0049, 0.8357, 0.0132], ["C", 0.9991, 0.332, 0.0122], ["Si", 0.1665, 0.666, 0.0525], ["Si", 0.3333, 0.0003, 0.0531], ["Si", 0.1667, 0.1672, 0.0529], ["Si", 0.3331, 0.5, 0.0523], ["Si", 0.5003, 0.8333, 0.0525], ["Si", 0.4997, 0.3334, 0.053], ["Si", 0.6663, 0.6664, 0.053], ["Si", 0.8332, 0.0004, 0.0527], ["Si", 0.6672, 0.1671, 0.0531], ["Si", 0.8338, 0.4999, 0.0531], ["Si", 0.0016, 0.834, 0.0529], ["Si", 0.9996, 0.3328, 0.0525], ["C", 0.1667, 0.5, 0.066], ["C", 0.3333, 0.8333, 0.066], ["C", 0.1667, 1.0, 0.066], ["C", 0.3333, 0.3333, 0.066], ["C", 0.5, 0.6667, 0.066], ["C", 0.5, 0.1667, 0.066], ["C", 0.6667, 0.5, 0.066], ["C", 0.8333, 0.8333, 0.066], ["C", 0.6667, 1.0, 0.066], ["C", 0.8333, 0.3333, 0.066], ["C", 0.0, 0.6667, 0.066], ["C", 0.0, 0.1667, 0.066], ["Si", 0.1667, 0.5, 0.1058], ["Si", 0.3333, 0.8333, 0.1058], ["Si", 0.1667, 1.0, 0.1058], ["Si", 0.3333, 0.3333, 0.1058], ["Si", 0.5, 0.6667, 0.1058], ["Si", 0.5, 0.1667, 0.1058], ["Si", 0.6667, 0.5, 0.1058], ["Si", 0.8333, 0.8333, 0.1058], ["Si", 0.6667, 1.0, 0.1058], ["Si", 0.8333, 0.3333, 0.1058], ["Si", 0.0, 0.6667, 0.1058], ["Si", 0.0, 0.1667, 0.1058], ["C", 0.1667, 0.6667, 0.1191], ["C", 0.3333, 0.0, 0.1191], ["C", 0.1667, 0.1667, 0.1191], ["C", 0.3333, 0.5, 0.1191], ["C", 0.5, 0.8333, 0.1191], ["C", 0.5, 0.3333, 0.1191], ["C", 0.6667, 0.6667, 0.1191], ["C", 0.8333, 0.0, 0.1191], ["C", 0.6667, 0.1667, 0.1191], ["C", 0.8333, 0.5, 0.1191], ["C", 0.0, 0.8333, 0.1191], ["C", 0.0, 0.3333, 0.1191], ["Si", 0.1667, 0.6667, 0.1587], ["Si", 0.3333, 0.0, 0.1587], ["Si", 0.1667, 0.1667, 0.1587], ["Si", 0.3333, 0.5, 0.1587], ["Si", 0.5, 0.8333, 0.1587], ["Si", 0.5, 0.3333, 0.1587], ["Si", 0.6667, 0.6667, 0.1587], ["Si", 0.8333, 0.0, 0.1587], ["Si", 0.6667, 0.1667, 0.1587], ["Si", 0.8333, 0.5, 0.1587], ["Si", 0.0, 0.8333, 0.1587], ["Si", 0.0, 0.3333, 0.1587], ["C", 1.0, 0.5, 0.1718], ["C", 0.1667, 0.8333, 0.1718], ["C", 0.0, 0.0, 0.1718], ["C", 0.1667, 0.3333, 0.1718], ["C", 0.3333, 0.6667, 0.1718], ["C", 0.3333, 0.1667, 0.1718], ["C", 0.5, 0.5, 0.1718], ["C", 0.6667, 0.8333, 0.1718], ["C", 0.5, 1.0, 0.1718], ["C", 0.6667, 0.3333, 0.1718], ["C", 0.8333, 0.6667, 0.1718], ["C", 0.8333, 0.1667, 0.1718], ["Si", 1.0, 0.5, 0.2116], ["Si", 0.1667, 0.8333, 0.2116], ["Si", 0.0, 0.0, 0.2116], ["Si", 0.1667, 0.3333, 0.2116], ["Si", 0.3333, 0.6667, 0.2116], ["Si", 0.3333, 0.1667, 0.2116], ["Si", 0.5, 0.5, 0.2116], ["Si", 0.6667, 0.8333, 0.2116], ["Si", 0.5, 1.0, 0.2116], ["Si", 0.6667, 0.3333, 0.2116], ["Si", 0.8333, 0.6667, 0.2116], ["Si", 0.8333, 0.1667, 0.2116], ["C", 0.1667, 0.6667, 0.2249], ["C", 0.3333, 0.0, 0.2249], ["C", 0.1667, 0.1667, 0.2249], ["C", 0.3333, 0.5, 0.2249], ["C", 0.5, 0.8333, 0.2249], ["C", 0.5, 0.3333, 0.2249], ["C", 0.6667, 0.6667, 0.2249], ["C", 0.8333, 0.0, 0.2249], ["C", 0.6667, 0.1667, 0.2249], ["C", 0.8333, 0.5, 0.2249], ["C", 0.0, 0.8333, 0.2249], ["C", 0.0, 0.3333, 0.2249], ["H", 0.1667, 0.6667, 0.2474], ["H", 0.3333, 0.0, 0.2474], ["H", 0.1667, 0.1667, 0.2474], ["H", 0.3333, 0.5, 0.2474], ["H", 0.5, 0.8333, 0.2474], ["H", 0.5, 0.3333, 0.2474], ["H", 0.6667, 0.6667, 0.2474], ["H", 0.8333, 0.0, 0.2474], ["H", 0.6667, 0.1667, 0.2474], ["H", 0.8333, 0.5, 0.2474], ["H", 0.0, 0.8333, 0.2474], ["H", 0.0, 0.3333, 0.2474], ["Ga", 0.1639, 0.1691, 0.9489], ["Ga", 0.4712, 0.9324, 0.8917], ["O", 0.6656, 0.3401, 0.6117], ["O", 0.4784, 0.5564, 0.7119], ["Ga", 0.8873, 0.0277, 0.8117], ["O", 0.4995, 0.5014, 0.6093], ["O", 0.9173, 0.4154, 0.6998], ["O", 0.0295, 0.2296, 0.8084], ["Ga", 0.7449, 0.9877, 0.9386], ["Ga", 0.0734, 0.6544, 0.6333], ["Ga", 0.5372, 0.3444, 0.7675], ["O", 0.382, 0.8471, 0.7371], ["Ga", 0.5663, 0.8614, 0.8248], ["Ba", 0.7019, 0.785, 0.877], ["Ba", 0.0156, 0.3002, 0.6584], ["O", 0.163, 0.3282, 0.964], ["O", 0.6144, 0.4931, 0.6624], ["O", 0.9354, 0.9521, 0.8428], ["Ga", 0.6534, 0.9924, 0.6254], ["O", 0.276, 0.2148, 0.8443], ["O", 0.3377, 0.2981, 0.7534], ["O", 0.6849, 0.826, 0.9646], ["O", 0.7209, 0.0427, 0.8164], ["O", 0.7193, 0.6166, 0.9155], ["Ba", 0.8036, 0.8218, 0.6538], ["O", 0.4805, 0.1026, 0.8836], ["O", 0.4316, 0.8374, 0.7967], ["O", 0.911, 0.3397, 0.7643], ["Ga", 0.6779, 0.6493, 0.9508], ["O", 0.5042, 0.0167, 0.9668], ["Ga", 0.8173, 0.336, 0.949], ["O", 0.1618, 0.8325, 0.7799], ["Ba", 0.0247, 0.835, 0.9286], ["O", 0.8227, 0.1545, 0.6118], ["O", 0.5102, 0.5046, 0.9649], ["O", 0.9436, 0.7643, 0.6976], ["O", 0.4999, 0.0035, 0.6102], ["O", 0.9868, 0.0499, 0.6889], ["O", 0.7953, 0.3628, 0.9123], ["Ba", 0.2128, 0.9818, 0.8674], ["O", 0.0756, 0.65, 0.7285], ["Ga", 0.3605, 0.1893, 0.7235], ["Ba", 0.7411, 0.7077, 0.7397], ["Ba", 0.6311, 0.2563, 0.8412], ["O", 0.3525, 0.2495, 0.6885], ["O", 0.8171, 0.1621, 0.9631], ["O", 0.9171, 0.4377, 0.8296], ["Ga", 0.2265, 0.7363, 0.8024], ["O", 0.9973, 0.6358, 0.8864], ["O", 0.6108, 0.7178, 0.8251], ["Ga", 0.0892, 0.9556, 0.692], ["Ga", 0.3408, 0.5033, 0.6236], ["O", 0.1924, 0.8369, 0.9657], ["O", 0.1543, 0.6628, 0.6674], ["Ba", 0.0511, 0.1993, 0.8715], ["O", 0.1533, 0.823, 0.6101], ["O", 0.922, 0.943, 0.7811], ["O", 0.1763, 0.5479, 0.7965], ["Ba", 0.3554, 0.4823, 0.8241], ["Ga", 0.9983, 0.383, 0.8003], ["Ba", 0.4892, 0.277, 0.9223], ["Ga", 0.7252, 0.5077, 0.6319], ["O", 0.5631, 0.9052, 0.9223], ["O", 0.3309, 0.6603, 0.6103], ["O", 0.2924, 0.8296, 0.9122], ["O", 0.208, 0.9946, 0.7251], ["O", 0.3412, 0.6825, 0.9643], ["Ga", 0.4766, 0.7808, 0.7609], ["Ga", 0.3738, 0.8573, 0.9477], ["O", 0.4297, 0.5956, 0.7675], ["O", 0.8674, 0.9984, 0.9119], ["O", 0.3266, 0.1517, 0.6107], ["O", 0.6634, 0.8379, 0.6099], ["O", 0.6959, 0.5024, 0.8622], ["Ga", 0.2036, 0.8281, 0.743], ["O", 0.0103, 0.4984, 0.6103], ["O", 0.152, 0.3974, 0.7279], ["O", 0.8428, 0.6731, 0.9674], ["Ba", 0.9565, 0.1137, 0.7398], ["O", 0.9859, 0.4843, 0.9648], ["Ga", 0.4448, 0.4437, 0.6802], ["O", 0.6653, 0.3347, 0.9667], ["Ba", 0.4987, 0.168, 0.6537], ["O", 0.6809, 0.5197, 0.7758], ["O", 0.198, 0.1457, 0.9129], ["O", 0.6338, 0.9727, 0.6626], ["Ba", 0.6369, 0.1139, 0.7655], ["O", 0.0039, 0.9926, 0.6115], ["Ba", 0.2077, 0.094, 0.7971], ["Ga", 0.8021, 0.5222, 0.8932], ["O", 0.0096, 0.0093, 0.966], ["O", 0.6593, 0.8957, 0.7471], ["Ba", 0.4048, 0.7542, 0.6858], ["O", 0.3235, 0.1708, 0.9664], ["O", 0.1751, 0.3396, 0.6106], ["O", 0.8961, 0.5858, 0.6527], ["O", 0.5435, 0.2459, 0.7347], ["Ba", 0.8398, 0.6788, 0.8161], ["Ga", 0.3365, 0.4661, 0.7398], ["Ga", 0.0634, 0.5694, 0.8548], ["O", 0.499, 0.8474, 0.8611], ["Ba", 0.1663, 0.5395, 0.9213], ["O", 0.1634, 0.4844, 0.8681], ["Ga", 0.9834, 0.6114, 0.6897], ["Ga", 0.0154, 0.4547, 0.7338], ["O", 0.3226, 0.49, 0.6612], ["Ga", 0.1655, 0.9955, 0.6256], ["O", 0.1541, 0.7493, 0.8365], ["O", 0.4923, 0.2086, 0.7946], ["O", 0.818, 0.6689, 0.6091], ["O", 0.2009, 0.9726, 0.6613]]}, "definitions": "The barrier for holes is the channel's valence edge less the insulator's, and that for electrons is the insulator's conduction edge less the channel's. By our own rule, the glass's valence edge passes over one filled level for every 20 anions, which in oxides usually puts it 0.2 to 0.7 eV under the highest, and with nitrogen can put it further. Its conduction edge passes over up to as many empty levels that are spread over fewer than ten atoms.", "run_times": ["r²SCAN and HSE06 on the channel's crystal (8 atoms): 8 s on 16 vCPUs (Intel Xeon).", "melt, quench and vibrations of the glass with PET-MAD, 6 runs (108 atoms): 1,372 to 1,955 s each on 4 vCPUs (AMD EPYC).", "r²SCAN relaxation of the glass in the DFT code, 6 runs (108 atoms): 368 to 705 s each on 16 vCPUs (Intel Xeon).", "levels of the glass in the DFT code, once with HSE06 and twice with dielectric-dependent PBE0, 6 runs (108 atoms): 578 to 1,204 s each on 16 vCPUs (Intel Xeon).", "melt and quench of the insulator on the channel with PET-MAD, 10 runs (279 atoms): 1,288 to 1,830 s each on 16 vCPUs (AMD EPYC).", "r²SCAN relaxation of the stack in the DFT code, 10 runs (375 atoms): 251 to 563 s each on 16 vCPUs (Intel Xeon)."]}